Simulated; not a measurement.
{"step": "SiHCl2* → SiCl2* + H*", "face": "Mo₃Si(110)", "about": "Part of a network of reactions for the thermal atomic layer deposition of Mo3Si on itself. The slab was cut from the crystal at rev-vdW-DF2's lattice (a = 4.891 Å), and is 6.7 Å thick, with its lowest 44% of atoms held and Si outermost. In rev-vdW-DF2 it had the lowest surface energy of 15 endings of 5 low-index faces that aren't polar, each in its smallest cell, at chemical potentials midway between those of the film's equilibria with its two neighbouring solids. In rev-vdW-DF2's tests of this slab with Cl, CO and an adatom, a finer k-mesh than the energies' moved an energy of adsorption by up to 0.008 eV (0.5%), a wider cell (where the site was the same) by 0.005 eV (0.3%), and more held layers by 0.05 eV (3.1%), where the percentages are of those energies' mean size.", "method": "Plane-wave PAW DFT in our DFT code. rev-vdW-DF2 made the structures and vibrations, from starts that learned potentials proposed, and r²SCAN+rVV10, optB88-vdW and RPBE are single points on those structures. optB88-vdW is close kin to rev-vdW-DF2, so their agreement shows little, and RPBE has no dispersion, so it binds large fragments too weakly. A star marks what is adsorbed. Each fragment is alone in its cell on a clean face, where a film that grows is crowded and rough. Energies are electronic, with no zero-point energy unless they say so. The slab is Mo48Si24, with its lowest 32 atoms held, in a cell of 1.35 nm² by 22.5 Å, with a dipole correction. Its k-mesh is 2×2 shifted for structures and 3×3 shifted for energies, which are extrapolated from a Gaussian smearing of 0.2 eV. Each energy had a search for lower electronic states. rev-vdW-DF2's also tested for a magnet, and the other methods have spin only where it found one. Wavenumbers are with the slab held still, so by the reduced mass the stretch of a bond to one of its atoms is too low, by up to about half where that atom is much the lighter. Reactants and products are each at their lowest found, and apart, from runs that aren't among those timed here. Atoms count as bonded within 1.22 times the sum of their covalent radii plus 0.1 Å, and hollows of different stacking aren't told apart.", "search": "The learned potential PET-MAD began 18 scans and 40 guesses with the bonds half made, and refined the lowest, which it also tried at 24 other places. Another learned potential climbed from 32 copies of the lowest tops. DFT tried 4 of the lowest paths, and a lower one may exist. Moves between sites and conformers are taken to be faster than the step. One calculator jumped between all these structures, which is the likely cause of any warning on its trajectory's energy.", "known_errors": ["Against 15 barriers of small molecules on Ru, Rh, Ir and NiAl, derived from measurements (three are those of functionals that match molecular beams, one of them RPBE), the mean absolute error was 0.41 eV (46% of the mean size) in rev-vdW-DF2, 0.50 (55%) in r²SCAN+rVV10, 0.35 (39%) in optB88-vdW and 0.16 (18%) in RPBE. On average rev-vdW-DF2 put the 7 from the gas 0.56 eV (77%) too low, the 5 splittings on the surface 0.29 eV (31%) too low and the 3 recombinations 0.28 eV (22%) too high. In rev-vdW-DF2, 29 differences between them of over 0.2 eV (0.87 on average) were 58% off, and 86% had the right sign. So rev-vdW-DF2 missed our pass mark (0.2 eV and 25%, with differences under 50% off and 85% right in sign). RPBE met it. Trends between faces are barely tested. No measured case had a halogen, a precursor or a large ligand, or was on Mo or a silicide.", "A random 162 steps were searched again on PET-MAD alone, about three times as hard and from another seed. In rev-vdW-DF2 its top was over 0.1 eV lower (about 14% of a typical barrier) in 24, and that much higher in 11. Only 10 of the lower ones were converged saddles that lead to the products, and those were at most 0.5 eV lower.", "As a test of the program alone, VASP made r²SCAN+rVV10 single points on the same structures for 1099 steps of smaller fragments without spin. Its barriers differed from our DFT code's by a mean 0.004 eV (0.6% of their mean size), and by at most 0.03."], "outcome": "The top is a saddle that was converged on DFT's forces, with a negative curvature along its mode. DFT relaxations from its two sides gave the structures before and after it. Those could stop at 0.05 eV/Å, so either may be a shelf and no true minimum.", "top_above_the_reactants_eV": {"rev-vdW-DF2": 0.4, "r²SCAN+rVV10": 0.36, "optB88-vdW": 0.45, "RPBE": 0.54, "range": "0.18 eV, 41% of their mean size (0.09 eV without RPBE)"}, "reaction_energy_eV": {"rev-vdW-DF2": 0.18, "r²SCAN+rVV10": 0.17, "optB88-vdW": 0.24, "RPBE": 0.36, "range": "0.19 eV, 80% of their mean size (0.07 eV without RPBE)", "signs": "agree"}, "rates": {"about": "By transition-state theory, at kT/h over the highest in free energy of the top and the two sides, with no tunnelling, diffusion or count of equivalent paths. Where two fragments meet, a constant is per site, and is to be multiplied by both coverages. The adsorbate's atoms vibrate harmonically on a rigid slab, with imaginary modes and those under 50 cm⁻¹ raised to that, which understates the entropy of what is loosely bound.", "°C": [200, 300, 400], "forward": {"rev-vdW-DF2_zero_point_change_to_the_top_eV": -0.07, "rev-vdW-DF2_prefactor_over_the_top_at_300_°C_per_s": "6.1e+12", "log10_rate_constant_per_s": {"rev-vdW-DF2": [9.1, 9.8, 10.3], "r²SCAN+rVV10": [9.6, 10.2, 10.7], "optB88-vdW": [8.6, 9.4, 9.9], "RPBE": [7.7, 8.7, 9.3], "range": [1.9, 1.5, 1.4], "range_without_RPBE": [1.0, 0.8, 0.8]}}, "backward": {"rev-vdW-DF2_zero_point_change_to_the_top_eV": -0.05, "rev-vdW-DF2_prefactor_over_the_top_at_300_°C_per_s": "9.6e+12", "log10_rate_constant_per_s": {"rev-vdW-DF2": [11.1, 11.5, 11.8], "r²SCAN+rVV10": [11.5, 11.8, 12.0], "optB88-vdW": [11.1, 11.5, 11.8], "RPBE": [11.5, 11.8, 12.1], "range": [0.4, 0.3, 0.3], "range_without_RPBE": [0.4, 0.3, 0.2]}}}, "in_rev-vdW-DF2": {"apart": {"SiHCl2*": "Si to 2 Mo and 2 Si; H to 1 Mo", "SiCl2*": "Cl to 1 Mo; Si to 2 Mo and 1 Si", "H*": "H to 3 Mo"}, "along_the_path": {"before": {"eV_against_the_top_on_the_structures_mesh": -0.07, "parting_Si2–H3_Å": 1.64, "bonded": "Si to 2 Mo and 1 Si; H to 1 Mo; Cl to 1 Mo"}, "top": {"eV_against_the_top_on_the_structures_mesh": 0.0, "parting_Si2–H3_Å": 1.99, "bonded": "Si to 2 Mo and 1 Si; H to 1 Mo; Cl to 1 Mo"}, "after": {"eV_against_the_top_on_the_structures_mesh": -0.08, "parting_Si2–H3_Å": 2.51, "bonded": "Si to 2 Mo and 1 Si; H to 1 Mo and 1 Si; Cl to 1 Mo"}}, "at_the_top": {"bonds_to_the_slab_Å": {"Si2–Si(s)": [2.32], "Si2–Mo(s)": [2.43, 3.11], "H3–Mo(s)": [1.78], "Cl4–Mo(s)": [2.71]}, "own_bonds_Å": {"Cl1–Si2": 2.07, "Si2–Cl4": 2.17}, "bader_charge_e": -0.47, "bader_charges_e": {"Cl1": -0.72, "Si2": 1.24, "H3": -0.28, "Cl4": -0.7}, "work_function_eV": {"clean": 4.7, "with_it": 4.79}, "d_band_centre_of_the_bonded_atoms_when_clean_eV": -0.28, "largest_move_of_a_slab_atom_Å": 0.19, "wavenumbers_cm-1": "424i 52 69 101 133 166 230 261 410 484 547 1661", "structure_Å": "Cl1 0.00 0.00 3.51; Si2 -0.22 -0.88 1.65; H3 -1.50 0.56 1.18; Cl4 -0.43 -2.97 2.19; Mo(s) -0.30 -3.11 -0.51; Mo(s) -1.11 -0.04 -0.45; Si(s) 1.45 -0.86 0.04"}}, "run_times": ["a search for a fragment's poses with the learned potential PET-MAD (76 atoms): 436 s on 16 vCPUs (AMD EPYC).", "a search for a step's saddles with the learned potential PET-MAD (76 atoms): 496 s on 16 vCPUs (AMD EPYC).", "rev-vdW-DF2 search for a saddle and its ends in our DFT code, with the learned potential PET-MAD choosing the steps, 2 runs (76 atoms): 259 to 788 s each on 16 vCPUs (AMD EPYC).", "rev-vdW-DF2 relaxation of a slab in our DFT code (72 atoms): 31 s on 16 vCPUs (AMD EPYC).", "rev-vdW-DF2 single point on a slab in our DFT code, with a search for lower electronic states, 3 runs (72 to 76 atoms): 19 to 367 s each on 16 vCPUs (AMD EPYC).", "r²SCAN+rVV10 single point on a slab in our DFT code, with a search for lower electronic states, 2 runs (72 to 76 atoms): 95 to 177 s each on 16 vCPUs (AMD EPYC).", "optB88-vdW single point on a slab in our DFT code, with a search for lower electronic states, 2 runs (72 to 76 atoms): 30 to 70 s each on 16 vCPUs (AMD EPYC).", "RPBE single point on a slab in our DFT code, with a search for lower electronic states, 2 runs (72 to 76 atoms): 39 to 53 s each on 16 vCPUs (AMD EPYC).", "searches for saddles and their ends with a learned potential, and not DFT (76 atoms): 15 s on one shared H100.", "rev-vdW-DF2 force constants of an adsorbate by finite differences in our DFT code (76 atoms): 527 s on 16 vCPUs (AMD EPYC)."]}